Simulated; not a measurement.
{"formula": "K2Ba2US6", "space_group": "C2/m", "property": "band gap", "method": {"name": "HSE06, without phonons or spin–orbit coupling, but for the values that name the coupling", "program": "dft", "known_error": "In our three tests on gaps that end in an empty f level, HSE06 without spin–orbit coupling lay 0 to 1.1 eV above the measured optical gap."}, "notes": ["The change that spin–orbit coupling makes to the gap is from HSE06 made self-consistent with it.", "Coordinates of k are in the reciprocal axes of the conventional cell."], "values": {"band_gap_eV": 2.37, "gap_type": "direct", "valence_top_at": "zone-boundary point k = (0.5, 0.5, −0.5)", "conduction_bottom_at": "zone-boundary point k = (0.5, 0.5, −0.5)", "least_direct_gap_eV": 2.37, "band_gap_with_spin_orbit_eV": 2.15, "gap_type_with_spin_orbit": "indirect, but nearly direct", "least_direct_gap_with_spin_orbit_eV": 2.17}, "structure": {"cell": {"a": 7.754, "b": 12.764, "c": 7.568, "beta": 109.88}, "sites": [["K", "4g", 0, 0.1766, 0], ["Ba", "4h", 0, 0.3388, 0.5], ["U", "2c", 0, 0, 0.5], ["S", "4i", 0.198, 0, 0.2905], ["S", "8j", 0.2087, 0.1434, 0.7061]], "relaxed_in": "r²SCAN+rVV10", "starting_structure": "a calculated one from the Alexandria database"}, "ground_state": {"method": "r²SCAN+rVV10", "program": "dft", "energy_above_hull_meV_per_atom": 104, "band_gap_eV": 1.21, "band_gap_with_spin_orbit_eV": 1.05, "magnetic_order": "none"}, "notes_on_the_results": {"notes": ["The conduction bands are as low at the zone-boundary point k = (0, 1, 0.5), to within 0.01 eV."]}, "run_times": {"this_property": ["HSE06 single point with band energies, 2 runs (11 atoms): 39 s (18 k-points, bands at 2 k-points) and 3.2 min (45 k-points, bands at 5 k-points) on 16 vCPUs.", "HSE06+SOC single point with band energies (11 atoms, 18 k-points, bands at 2 k-points): 7.1 min on 16 vCPUs (Intel Xeon).", "Together these used 2.9 vCPU-hours."]}}